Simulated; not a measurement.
{"formula": "Sb2S3", "space_group": "Pnma", "property": "relaxed structure and ground state", "method": {"name": "SCAN", "program": "VASP 6.6.1", "in_general": "The crystal is relaxed with density functional theory in VASP, a plane-wave PAW code, using SCAN, a meta-GGA functional, with spin. DFT starts from a learned potential's guess (PET-MAD or PET-OMat) where that lies near the starting structure, and from the starting structure too where the guess goes far. A few collinear magnetic orders are tried wherever a moment survives, and the relaxation keeps the starting symmetry unless such an order lowers it. All this is at 0 K, for perfectly ordered crystals, without zero-point energy, spin–orbit coupling, a Hubbard U or long-range dispersion forces. VASP gives the energies, forces and stresses, and our own optimiser moves the atoms and the cell, with the stress corrected for the finite cutoff."}, "values": {"volume_Å3_per_atom": 25.37, "density_g_per_cm3": 4.45, "formation_energy_eV_per_atom": -0.253, "band_gap_eV": 1.48, "least_direct_gap_eV": 1.56, "magnetic_order": "none"}, "structure": {"cell": {"a": 11.725, "b": 3.85, "c": 11.241}, "sites": [["Sb", "4c", 0.0346, 0.25, 0.1736], ["Sb", "4c", 0.3555, 0.25, 0.9676], ["S", "4c", 0.0472, 0.25, 0.6243], ["S", "4c", 0.2042, 0.25, 0.3124], ["S", "4c", 0.3737, 0.25, 0.56]], "relaxed_in": "SCAN", "starting_structure": "a measured one from the Crystallography Open Database", "before_relaxation": {"space_group": "Pnma", "cell": {"a": 11.314, "b": 3.837, "c": 11.234}, "sites": [["Sb", "4c", 0.0294, 0.25, 0.174], ["Sb", "4c", 0.3506, 0.25, 0.964], ["S", "4c", 0.0498, 0.25, 0.623], ["S", "4c", 0.2078, 0.25, 0.3081], ["S", "4c", 0.3751, 0.25, 0.5612]]}}, "measured": ["Measured at 293 K: a = 11.314 Å, b = 3.837 Å and c = 11.234 Å (Kyono et al., Physics and Chemistry of Minerals, 2002; COD 9007051). The relaxed volume is 4.0% larger. In the measured cell, the relaxed fractional coordinates put every atom within 0.07 Å of its measured place."], "notes_on_the_results": {"notes": ["Relaxed Sb₂S₃: space group Pnma, 20 atoms in the primitive cell, 25.37 Å³ per atom, 4.45 g/cm³", "Neighbours: Sb1 has 6 S (3 at 2.53 to 2.55 and 3 at 3.13 to 3.23 Å) [SbS₃ trigonal pyramid; 1 more S at 3.88 Å]. Sb2 has 5 S (1 at 2.47, 2 at 2.69 and 2 at 2.85 Å). S1 has 5 Sb (1 at 2.47, 2 at 2.85 and 2 at 3.13 Å). S2 has 3 Sb (1 at 2.53 and 2 at 2.69 Å). S3 has 3 Sb (2 at 2.55 and 1 at 3.23 Å, the nearest two 98° apart). The shortest Sb–Sb distance is 3.85 Å.", "The strongest bonds, judged by their lengths, form chains, and the shortest contact between those is Sb–S at 3.23 Å.", "Formation energy: −0.253 eV per atom, from rhombohedral Sb (space group R-3m) and orthorhombic S₈ (space group Fddd).", "Magnetism: no moments survive from a start with parallel spins.", "Band gap (SCAN): 1.48 eV, indirect, from Γ to a point near k = (0, 0, 0.44). At their nearest, the two edges' k-points lie 0.25 Å⁻¹ apart. The least direct gap is 1.56 eV, at a point near k = (0, 0, 0.44). Here k is in the reciprocal axes of the conventional cell."]}, "run_times": {"this_calculation": ["VASP, SCAN single point (20 atoms, 12 k-points, spin-polarised, light settings): 20 min on 4 vCPUs (AMD EPYC).", "The learned potential PET-OMat, finite-difference Hessian to precondition DFT's relaxation, 2 runs (20 atoms): 8 to 10 s each on 4 vCPUs.", "VASP, SCAN relaxation, 2 runs (20 atoms): 26 min (40 k-points, 4 steps) and 30 min (12 k-points, 10 steps) on 16 vCPUs.", "VASP, SCAN single point with band energies (20 atoms, 20 k-points, bands at 107 k-points): 22 min on 16 vCPUs (AMD EPYC).", "Together these used 22 vCPU-hours."]}}